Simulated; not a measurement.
{"formula": "Ca2SnN2", "space_group": "Cmce", "property": "electric field gradients and quadrupole couplings", "method": {"name": "r²SCAN", "program": "dft", "known_error": "These runs use's own PAW data, which differ from the ground state's."}, "notes": ["The gradients are for atoms at rest. Vzz is the tensor's principal value of largest size. A coupling is the size of eQVzz/h, for the isotope's tabulated quadrupole moment Q (Stone, IAEA, INDC(NDS)-0833, 2021). A site's number counts its element's sites in the structure's order.", "Spin–orbit coupling is left out, which can move the gradients at and beside Sn. In our tests it moved some heavy elements' by next to nothing, and Bi's in Bi₂Se₃ by over half."], "caution": "Some of these results are doubtful; see the notes after them.", "values": {"sites": {"Ca1": {"Vzz_1e21_V_per_m2": 2.92, "asymmetry": 0.5, "isotope": "43Ca", "quadrupole_coupling_size_MHz": 2.88, "highest_NQR_line_MHz": 0.601}, "Ca2": {"Vzz_1e21_V_per_m2": 2.33, "asymmetry": 0.76, "isotope": "43Ca", "quadrupole_coupling_size_MHz": 2.3, "highest_NQR_line_MHz": 0.463}, "Sn": {"Vzz_1e21_V_per_m2": 18.8, "asymmetry": 0.38}, "N1": {"Vzz_1e21_V_per_m2": 5.26, "asymmetry": 0.17, "Vzz_axis": "towards a neighbouring Sn", "isotope": "14N", "quadrupole_coupling_size_MHz": 2.6, "highest_NQR_line_MHz": 2.06}, "N2": {"Vzz_1e21_V_per_m2": 5.86, "asymmetry": 0.15, "Vzz_axis": "towards a neighbouring Sn", "isotope": "14N", "quadrupole_coupling_size_MHz": 2.89, "highest_NQR_line_MHz": 2.28}}}, "structure": {"cell": {"a": 5.084, "b": 11.193, "c": 12.035}, "sites": [["Ca", "8f", 0, 0.0393, 0.1379], ["Ca", "8f", 0, 0.1381, 0.5462], ["Sn", "8f", 0, 0.243, 0.3146], ["N", "8f", 0, 0.062, 0.3589], ["N", "8f", 0, 0.1518, 0.9548]], "relaxed_in": "r²SCAN", "starting_structure": "a calculated one from the Materials Project"}, "ground_state": {"method": "r²SCAN", "program": "dft", "energy_above_hull_meV_per_atom": 0, "magnetic_order": "none"}, "notes_on_the_results": {"notes": ["By Löwdin's projections in the DFT code, N1's p orbital along the axis of Vzz holds 1.27 electrons, and the two across it 1.52 each on average; N2's p orbital along the axis of Vzz holds 1.25 electrons, and the two across it 1.53 each on average. These counts move charge from anions to cations, so they compare only between sites with like neighbours, and to about 0.03 electron. In our tests such counts followed large changes of a gradient, but not always those of about 10%.", "At Ca1, Ca2 and Sn, a coarser mesh of k-points may change the gradient by up to a quarter, or by 0.04 × 10²¹ V/m² where it is small.", "The remaining notes are on the crystal's structure and ground state.", "The ground state's bands, in r²SCAN, touch or overlap only slightly, and that functional can close a real gap."]}, "run_times": {"this_property": ["r²SCAN single point with electric field gradients (20 atoms, 640 k-points): 2.0 min on 4 vCPUs (Intel Xeon).", "r²SCAN single point with electric field gradients on a coarser k-mesh as a check (20 atoms, 240 k-points): 64 s on 4 vCPUs (Intel Xeon).", "r²SCAN single point (20 atoms, 144 k-points): 11 s on 16 vCPUs (AMD EPYC).", "Together these used 15 vCPU-minutes."]}}